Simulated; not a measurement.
{"formula": "AuTi2S4", "space_group": "Fd-3m", "property": "band gap", "method": {"name": "HSE06, without phonons or spin–orbit coupling", "program": "dft", "known_error": "In our tests HSE06 left no gap in two magnets that are measured to have one of about 1 eV or more."}, "notes": ["The calculation keeps the crystal's symmetry, so it could miss a gap that needs orbitals or charges to order, or atoms to pair.", "The remaining notes are on the crystal's structure and ground state.", "Without a U, r²SCAN can turn an insulating sulfide or selenide with moments into a metal, as r²SCAN did GaV₄S₈ in our tests, though most such metals had no gap in HSE06 either."], "caution": "Some of these results are doubtful; see the notes after them.", "values": {"band_gap_eV": 0.0, "sizes_of_the_largest_moments_within_atomic_spheres_μB": {"Ti": 0.72}}, "structure": {"origin_choice": 2, "cell": {"a": 10.26}, "sites": [["Au", "8a", 0.125, 0.125, 0.125], ["Ti", "16d", 0.5, 0.5, 0.5], ["S", "32e", 0.2607, 0.2607, 0.2607]], "relaxed_in": "r²SCAN", "starting_structure": "a guess, made by putting other elements into another crystal's structure, and relaxing or resizing it with learned potentials"}, "ground_state": {"method": "r²SCAN", "program": "dft", "energy_above_hull_meV_per_atom": 88, "band_gap_eV": 0.0, "band_gap_with_spin_orbit_eV": 0.0, "magnetic_order": "ferromagnetic"}, "notes_on_the_results": {"notes": ["It isn't counted as a half-metal in HSE06: the minority spin has a gap of 0.08 eV, but the Fermi level lies at or beyond its upper edge.", "HSE06's state is the lower of two that were found with the d or f orbitals filled differently, by 11 meV per atom.", "The remaining notes are on the crystal's structure and ground state.", "DFT often gives a metal weak moments that the real one lacks, so this one's may not be real."]}, "run_times": {"this_property": ["HSE06 single point with band energies (14 atoms, 4×4×4 k-mesh, bands at 5 k-points, spin-polarised): 51 s on 16 vCPUs (AMD EPYC).", "HSE06 single point with band energies (14 atoms, 4×4×4 k-mesh, bands at 5 k-points, spin-polarised): 65 s on 32 vCPUs (AMD EPYC).", "PBEsol+U single point, 4 runs (14 atoms, 2×2×2 k-mesh, spin-polarised): 7 s to 2.4 min each on 4 vCPUs, summing to 3.4 min.", "PBEsol+U search for the lowest filling of the orbitals (14 atoms, 2×2×2 k-mesh, spin-polarised, light settings): 2.3 min on 4 vCPUs (AMD EPYC).", "PBEsol+U single point (14 atoms, 2×2×2 k-mesh, spin-polarised): 9 s on 4 vCPUs (AMD EPYC).", "Together these used 72 vCPU-minutes."]}}